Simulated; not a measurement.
{"formula": "C6H6N2S", "space_group": "P2_1/c", "property": "band gap", "method": {"name": "HSE06, without phonons or spin–orbit coupling, but for the values that name the coupling", "program": "dft", "known_error": ""}, "notes": ["HSE06's band edges were sought on its k-mesh, at points where the ground state's bands lie at or near their edges, and where its own levels pointed to a narrower gap. So a place that symmetry doesn't fix is usually taken from those bands, and is only rough.", "Coordinates of k are in the reciprocal axes of the conventional cell."], "structure": {"cell": {"a": 5.724, "b": 7.379, "c": 15.293, "beta": 107.02}, "sites": [["C", "4e", 0.0102, 0.2223, 0.0793], ["C", "4e", 0.0535, 0.0386, 0.1218], ["C", "4e", 0.0819, 0.2528, 0.8449], ["C", "4e", 0.1368, 0.0833, 0.8852], ["C", "4e", 0.1597, 0.7064, 0.2009], ["C", "4e", 0.3373, 0.6628, 0.7042], ["H", "4e", 0.2122, 0.5765, 0.2336], ["H", "4e", 0.2044, 0.0657, 0.5492], ["H", "4e", 0.225, 0.1479, 0.3502], ["H", "4e", 0.3226, 0.0458, 0.9219], ["H", "4e", 0.3741, 0.2523, 0.6044], ["H", "4e", 0.5277, 0.6917, 0.7392], ["N", "4e", 0.2109, 0.1873, 0.5819], ["N", "4e", 0.2875, -0.0003, 0.1658], ["S", "4e", 0.271, 0.6939, 0.9676]], "relaxed_in": "r²SCAN+rVV10", "starting_structure": "a measured one from the Crystallography Open Database"}, "values": {"band_gap_eV": 3.33, "gap_type": "indirect, but nearly direct", "valence_top_at": "Γ", "conduction_bottom_at": "near k = (0.18, 0.21, −0.44)", "least_direct_gap_eV": 3.35, "least_direct_gap_at": "Γ", "band_gap_with_spin_orbit_eV": 3.33}, "ground_state": {"method": "r²SCAN+rVV10", "program": "dft", "energy_above_hull_meV_per_atom": 187, "band_gap_eV": 2.45, "magnetic_order": "none"}, "notes_on_the_results": {"notes": ["At their nearest, the two edges' k-points lie 0.30 Å⁻¹ apart.", "Spin–orbit coupling doesn't change the gap in r²SCAN on this structure, and so is taken not to change HSE06's.", "The remaining notes are on the crystal's structure and ground state.", "Its volume ends 8% smaller than in the measured structure from which it began. The calculation leaves out thermal and zero-point expansion."]}, "run_times": {"this_property": ["HSE06 single point with band energies (60 atoms, 16 k-points, bands at 5 k-points): 30 s on 32 vCPUs (Intel Xeon).", "r²SCAN single point, 2 runs (60 atoms): 9 s (16 k-points) and 17 s (60 k-points) on 16 vCPUs (Intel Xeon).", "r²SCAN single point with band energies, 2 runs (60 atoms, 16 k-points): 17 s (bands at 20 k-points) and 22 s (bands at 56 k-points) on 16 vCPUs (Intel Xeon).", "r²SCAN+SOC single point with band energies (60 atoms, 16 k-points, with a search for the band edges over many further k-points): 25 s on 16 vCPUs (Intel Xeon).", "Together these used 40 vCPU-minutes.", "Of these, the runs added for a study of the band edges with spin–orbit coupling (methods run: r²SCAN, r²SCAN+SOC) used 24 vCPU-minutes.", "A calculation may also rest on runs that weren't added for it."]}}